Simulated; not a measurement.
{"material": "amorphous Zr₄₂Al₃₀Hf₂₈ oxynitride with 10% N", "family": "amorphous high-κ oxides", "design": {"base": "Zr", "second": "Hf", "second_percent": 28, "third": "Al", "third_percent": 30, "fourth": null, "fourth_percent": 0, "nitrogen": 10}, "nominal_atomic_percent": {"Al": 10.86, "Hf": 10.14, "N": 6.38, "O": 57.41, "Zr": 15.21}, "method": "One cell of this glass, which learned potentials quenched from the melt and DFT then relaxed. One cell's values scatter about the glass's. Springs kept the hot anions from pairing. So fast a quench leaves more disorder than a real glass has, and the composition may really crystallise or unmix. VASP then calculated the cells in r²SCAN+rVV10 at one k-point, without spin. A learned potential proposes how the ions follow a strain or a field, and directions in which it slides are pinned. That can leave one cell's modulus a fifth too high. The moduli are Voigt's averages, an upper bound. Neighbours are counted within 1.32 times the cation's usual distance to its three nearest anions, and their means are over the cations. The mean bond length averages each kind of bond's median. The formation energy is from the elements' crystals and molecules, with no correction. The electrons' responses are plain r²SCAN's. The spectrum is of independent electrons on a finer mesh, with the empty bands raised by HSE06's shift. Tauc's line is fitted where α is 30,000 to 200,000 per cm, and no gap is given where it ends well below the cells' lowest transitions. The index is at 633 nm, from ε∞ in a finite field, with that spectrum's dispersion.", "check_against_measurements": {"summary": "Against measurements on dense films and bulk glasses of oxides and oxynitrides, this method's mean error, and its root-mean-square error in a change, were: density 1% low and 5% (45 cases); Young's modulus 18% low and 21% (29 cases); index 1% high and 3% (34 cases); dielectric constant κ 3% low and 37% (76 cases); Tauc gap 13% low and 23% (31 cases, and 1 with no value). Over amorphous materials of all sorts, they were 1% high and 2% for 50 bond lengths, and 1% high and 13% for 53 coordination numbers. No formation energy or thermal conductivity was compared.", "properties": {"density": {"bar": "met", "least_change_taken_as_resolved": "12%"}, "Young's modulus": {"bar": "missed, with an error in a change of 21% (23% among films), against a bar of 11% and 64% for predicting no change", "least_change_taken_as_resolved": "26%"}, "refractive index": {"bar": "missed, with an error in a change of 4.1% among films, against a bar of 3.5% and 19% for predicting no change", "least_change_taken_as_resolved": "7%"}, "dielectric constant κ": {"bar": "missed, with an error in a change of 37% (45% among films), against a bar of 15% and 90% for predicting no change", "least_change_taken_as_resolved": "57%"}, "Tauc gap": {"bar": "missed, with an error in a change of 23%, against a bar of 9% and 39% for predicting no change", "least_change_taken_as_resolved": "26%"}, "mean bond length": {"bar": "missed, with an error in a change of 2.7% among films, against a bar of 2% and 22% for predicting no change", "least_change_taken_as_resolved": "4%"}, "mean coordination number": {"bar": "missed, with an error in a change of 13% (15% among films), against a bar of 10% and 69% for predicting no change", "least_change_taken_as_resolved": "17%"}}}, "known_limit": "In the comparison with measurements, five of nine films with much La or Zr had a calculated κ of 1.6 to 1.8 times the measured one, though two of LaLuO₃ had a third too little. So a rise in κ that comes from adding either may not be real.", "atoms_in_the_cell": {"Al": 11, "Hf": 10, "N": 7, "O": 58, "Zr": 16}, "density_g_per_cm3": 6.322, "youngs_modulus_gpa": 164.78, "mean_coordination": 5.865, "mean_bond_length_angstrom": 2.061, "formation_energy_ev_per_atom": -3.327, "bulk_modulus_gpa": 137.204, "shear_modulus_gpa": 63.385, "failures": [], "structure_from_the_learned_potential": {"cubic_cell_side_angstrom": 10.652, "positions_angstrom": {"Al": [[4.356, 6.152, 8.595], [0.284, 0.285, 3.803], [7.743, 2.355, 5.883], [4.402, 7.085, 0.904], [2.962, 4.408, 0.268], [2.705, 6.907, 5.821], [5.151, 4.068, 2.439], [2.048, 10.248, 10.384], [8.982, 7.792, 9.883], [9.769, 10.23, 9.557], [0.627, 8.12, 4.259]], "Hf": [[8.167, 2.236, 9.535], [10.55, 1.735, 6.846], [2.615, 3.178, 8.157], [2.442, 2.211, 4.103], [5.684, 1.174, 3.659], [8.175, 10.006, 4.645], [6.975, 4.951, 0.068], [9.716, 7.999, 6.93], [7.985, 4.821, 4.471], [1.451, 5.191, 3.186]], "N": [[8.562, 4.254, 9.199], [1.121, 1.113, 5.262], [6.04, 9.348, 4.332], [6.693, 4.243, 6.097], [0.795, 6.96, 5.804], [0.651, 3.791, 7.762], [9.97, 9.37, 4.066]], "O": [[9.57, 1.015, 8.556], [10.13, 7.922, 0.685], [4.161, 2.125, 9.07], [5.693, 0.138, 9.902], [2.667, 9.67, 8.867], [0.73, 6.248, 9.422], [10.102, 1.486, 2.699], [1.808, 1.315, 7.745], [3.632, 5.796, 6.934], [2.84, 0.999, 0.427], [8.086, 6.668, 3.699], [5.343, 7.719, 8.085], [6.215, 1.384, 5.568], [2.359, 8.975, 0.955], [1.729, 0.614, 2.702], [0.683, 7.101, 2.807], [2.087, 9.115, 4.226], [8.108, 4.493, 1.861], [8.944, 5.945, 6.138], [10.108, 4.941, 3.865], [0.437, 9.597, 6.72], [0.162, 5.34, 1.13], [7.819, 2.825, 4.064], [4.307, 7.878, 2.512], [5.431, 5.627, 1.219], [5.533, 8.421, 0.308], [7.537, 8.369, 2.116], [5.643, 6.846, 5.402], [3.436, 8.475, 6.249], [8.511, 7.037, 8.326], [3.961, 2.993, 6.604], [5.018, 0.137, 1.877], [9.815, 2.737, 0.342], [1.654, 3.325, 10.334], [4.832, 10.34, 7.337], [6.033, 5.475, 8.942], [3.798, 0.606, 4.222], [6.436, 3.015, 10.323], [1.625, 3.947, 4.953], [8.265, 9.429, 10.143], [8.187, 6.532, 0.229], [9.312, 3.325, 6.16], [7.916, 1.066, 0.548], [6.09, 2.527, 2.136], [4.031, 3.428, 1.181], [3.467, 4.725, 9.281], [3.068, 5.967, 4.316], [3.597, 7.202, 9.938], [0.398, 0.126, 10.629], [7.235, 2.069, 7.744], [4.325, 3.229, 3.914], [2.724, 5.821, 1.346], [7.508, 0.447, 2.962], [5.974, 5.117, 3.645], [10.212, 8.702, 8.812], [8.88, 0.891, 5.741], [1.718, 3.27, 2.47], [7.938, 8.834, 6.327]], "Zr": [[0.136, 4.88, 6.022], [4.854, 1.699, 0.355], [0.917, 1.867, 1.127], [3.291, 9.709, 2.76], [1.296, 7.135, 0.442], [6.153, 7.486, 3.423], [8.366, 2.351, 2.122], [9.259, 6.52, 2.024], [4.616, 9.126, 9.253], [10.587, 4.444, 9.745], [6.926, 9.876, 1.004], [4.789, 4.759, 5.416], [2.217, 10.19, 6.588], [5.306, 1.616, 7.477], [7.648, 5.272, 7.676], [5.608, 8.666, 6.232]]}}, "structure_relaxed_by_dft": {"cubic_cell_side_angstrom": 10.626, "positions_angstrom": {"Al": [[4.337, 6.136, 8.578], [0.306, 0.266, 3.789], [7.727, 2.347, 5.878], [4.354, 7.061, 0.914], [2.939, 4.397, 0.273], [2.705, 6.872, 5.803], [5.149, 4.06, 2.427], [2.039, 10.238, 10.356], [8.969, 7.769, 9.852], [9.741, 10.199, 9.549], [0.62, 8.105, 4.253]], "Hf": [[8.154, 2.218, 9.507], [10.532, 1.725, 6.841], [2.612, 3.172, 8.125], [2.441, 2.209, 4.114], [5.665, 1.195, 3.648], [8.15, 10.0, 4.631], [6.965, 4.939, 0.074], [9.685, 7.983, 6.907], [7.98, 4.798, 4.447], [1.444, 5.188, 3.178]], "N": [[8.527, 4.244, 9.172], [1.126, 1.102, 5.254], [6.002, 9.311, 4.293], [6.672, 4.193, 6.078], [0.799, 6.93, 5.771], [0.63, 3.759, 7.756], [9.929, 9.343, 4.042]], "O": [[9.551, 1.0, 8.541], [10.106, 7.934, 0.687], [4.166, 2.141, 9.029], [5.679, 0.138, 9.879], [2.642, 9.638, 8.842], [0.706, 6.256, 9.376], [10.084, 1.477, 2.707], [1.806, 1.313, 7.724], [3.614, 5.759, 6.924], [2.826, 1.026, 0.396], [8.078, 6.667, 3.724], [5.325, 7.69, 8.07], [6.238, 1.316, 5.554], [2.377, 8.972, 0.956], [1.752, 0.632, 2.694], [0.68, 7.094, 2.8], [2.047, 9.145, 4.241], [8.077, 4.504, 1.885], [8.921, 5.938, 6.124], [10.086, 4.917, 3.853], [0.425, 9.566, 6.699], [0.181, 5.345, 1.129], [7.787, 2.797, 4.054], [4.271, 7.845, 2.525], [5.425, 5.628, 1.23], [5.488, 8.404, 0.328], [7.531, 8.301, 2.084], [5.66, 6.807, 5.41], [3.432, 8.432, 6.223], [8.48, 7.033, 8.299], [3.936, 2.953, 6.543], [4.988, 0.156, 1.886], [9.769, 2.744, 0.356], [1.636, 3.325, 10.31], [4.8, 10.301, 7.324], [6.007, 5.459, 8.936], [3.793, 0.604, 4.249], [6.433, 3.007, 10.285], [1.634, 3.95, 4.954], [8.229, 9.395, 10.112], [8.198, 6.498, 0.209], [9.28, 3.331, 6.129], [7.896, 1.049, 0.545], [6.093, 2.533, 2.111], [4.027, 3.433, 1.175], [3.447, 4.716, 9.263], [3.08, 5.947, 4.295], [3.57, 7.187, 9.904], [0.39, 0.133, 10.62], [7.228, 2.053, 7.72], [4.345, 3.198, 3.892], [2.728, 5.831, 1.332], [7.48, 0.435, 2.941], [5.963, 5.107, 3.636], [10.191, 8.683, 8.791], [8.879, 0.897, 5.734], [1.728, 3.281, 2.466], [7.902, 8.822, 6.304]], "Zr": [[0.13, 4.86, 6.02], [4.845, 1.704, 0.341], [0.919, 1.873, 1.132], [3.312, 9.678, 2.783], [1.292, 7.144, 0.424], [6.135, 7.437, 3.405], [8.351, 2.341, 2.112], [9.228, 6.532, 2.027], [4.583, 9.096, 9.233], [10.545, 4.453, 9.734], [6.908, 9.842, 1.007], [4.78, 4.733, 5.399], [2.215, 10.154, 6.542], [5.298, 1.599, 7.439], [7.609, 5.266, 7.649], [5.61, 8.645, 6.209]]}}, "run_times": ["melt and quench on the learned potential PET-MAD-S 1.6 (with VASP's single points, to correct its pressure), 6 runs (97 to 102 atoms): 4,415 to 8,983 s each on 4 vCPUs (AMD EPYC).", "r²SCAN+rVV10 relaxation in VASP, 6 runs (97 to 102 atoms): 217 to 530 s each on 16 vCPUs (AMD EPYC, Intel Xeon).", "r²SCAN response to a field in VASP, 4 runs (97 to 102 atoms): 739 to 1,633 s each on 16 vCPUs (AMD EPYC, Intel Xeon).", "r²SCAN+rVV10 force constants in VASP, 4 runs (97 to 102 atoms): 409 to 746 s each on 16 vCPUs (AMD EPYC, Intel Xeon).", "r²SCAN+rVV10 elastic constants in VASP, 6 runs (97 to 102 atoms): 617 to 1,291 s each on 16 vCPUs (AMD EPYC, Intel Xeon).", "HSE06 levels in VASP, 4 runs (97 to 102 atoms): 106 to 290 s each on 16 vCPUs (AMD EPYC).", "r²SCAN optical spectrum in VASP, 4 runs (97 to 102 atoms): 446 to 1,025 s each on 16 vCPUs (AMD EPYC, Intel Xeon)."]}